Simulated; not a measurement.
{"material": "amorphous Ti₀.₉P₀.₁O₂.₀₅ on GaN", "family": "amorphous insulators on GaN and silicon carbide", "design": {"channel": "GaN", "host": "Ti", "guest": "P", "share": 0.1, "nitrogen": 0}, "what": "one periodic stack of amorphous Ti₀.₉P₀.₁O₂.₀₅ and GaN(0001), with two interfaces", "formula": "Ga120Ti32H18N120O83P4", "method": "Quenched from the melt with the learned potential PET-MAD, and partly relaxed in r²SCAN with the channel's inner planes held. The barriers use this stack's line-up, HSE06 edges for the channel, and dielectric-dependent PBE0 edges for the vibrating glass. The channel is two mirrored halves, whose backs are capped with hydrogen and face each other across a gap.", "check_against_measurements": {"summary": "Barriers for holes were compared with 18 photoemission values from three groups, mostly of simple oxides on GaN. A change of insulator within one group's values was 0.63 eV off, against 1.03 eV for predicting no change, but among the metal oxides alone it was hardly better than predicting no change. Barriers for electrons failed the same check (1.6 eV off, no better than no change), and oxynitrides, the interface's own dipole and the other properties are unchecked.", "properties": {"barrier for holes": {"bar": "missed, with an error in a change of 0.63 eV, where 0.5 was allowed and predicting no change gives 1.03", "least_change_taken_as_resolved": "0.65 eV"}}, "failed": {"barrier for electrons": "an error in a change of 1.63 eV, against a bar of 0.50 and 1.60 for predicting no change"}}, "known_limit": "Against 12 measured cases on GaN and SiC, ten of this method's conduction edges were within about 0.8 eV, as often high as low. MgO's was about 3 eV too low, and that of an oxide of Al and Ti 1.5 eV too high. So a change in the barrier for electrons between insulators was no better than predicting none.", "caveats": ["By our own rule, a cell is partly crystallised if its cations' strongest Bragg peak is over half a perfect crystal's. Glassy ones have 0.15 to 0.4 of it, and some lie between.", "The hybrid's gaps of these glasses can miss those of real films by about 2 eV either way. Silica's is 9.9 eV against a measured 8.9 (Afanas'ev and Stesmans, 2000), and MgO's barriers on GaN are 2.3 eV for holes and 0.1 for electrons, against a measured 1.2 and 2.8 (Supardan and colleagues, 2019)."], "against_photoemission": "This very pair wasn't compared. In the check's TiO₂ on GaN, the insulator's conduction edge over the channel's valence edge is 0.53 eV above one group's measured value, and the barrier for holes is 0.34 eV above one group's measured value. This design may miss by another amount.", "quench_ps": 13.8, "partly_crystallised": false, "strongest_bragg_peak_of_the_cations": 0.203, "barriers_ev": {"electrons": 1.057, "holes": 0.9}, "r2scan_gap_at_one_k_point_ev": 2.282, "largest_force_left_ev_angstrom": 0.137, "structure_from_learned_potential": {"lattice_angstrom": [[9.567, 5.524, 0.0], [-9.567, 5.524, 0.0], [0.0, 0.0, 46.285]], "sites_fractional": [["Ga", 0.9868, 0.4982, 0.6076], ["Ga", 0.1631, 0.8371, 0.6049], ["Ga", 0.996, 0.0004, 0.6036], ["Ga", 0.1653, 0.3354, 0.6059], ["Ga", 0.3296, 0.6704, 0.6046], ["Ga", 0.328, 0.1665, 0.6027], ["Ga", 0.4928, 0.4966, 0.6079], ["Ga", 0.6597, 0.8453, 0.6096], ["Ga", 0.4945, 0.003, 0.6068], ["Ga", 0.6615, 0.3371, 0.6036], ["Ga", 0.8314, 0.6705, 0.6046], ["Ga", 0.8352, 0.1698, 0.6047], ["N", 0.1565, 0.6644, 0.5937], ["N", 0.3309, 0.0006, 0.5908], ["N", 0.1607, 0.1682, 0.591], ["N", 0.3302, 0.5022, 0.5926], ["N", 0.4969, 0.839, 0.5917], ["N", 0.4952, 0.3348, 0.5909], ["N", 0.6597, 0.6718, 0.596], ["N", 0.828, 0.999, 0.592], ["N", 0.6657, 0.1691, 0.5933], ["N", 0.8289, 0.5035, 0.5909], ["N", 0.9975, 0.8367, 0.5904], ["N", 0.0002, 0.3395, 0.5926], ["Ga", 0.1647, 0.6659, 0.5506], ["Ga", 0.3335, 0.9996, 0.5494], ["Ga", 0.1657, 0.1669, 0.5493], ["Ga", 0.3332, 0.5, 0.5503], ["Ga", 0.5006, 0.8346, 0.5501], ["Ga", 0.4996, 0.3342, 0.5494], ["Ga", 0.665, 0.6677, 0.5515], ["Ga", 0.8318, 0.9988, 0.5499], ["Ga", 0.666, 0.1663, 0.5503], ["Ga", 0.8338, 0.5008, 0.5494], ["Ga", 0.0001, 0.8338, 0.5491], ["Ga", 0.0006, 0.3348, 0.5502], ["N", 0.0, 0.5, 0.5363], ["N", 0.1667, 0.8333, 0.5363], ["N", 0.0, 0.0, 0.5363], ["N", 0.1667, 0.3333, 0.5363], ["N", 0.3333, 0.6667, 0.5363], ["N", 0.3333, 0.1667, 0.5363], ["N", 0.5, 0.5, 0.5363], ["N", 0.6667, 0.8333, 0.5363], ["N", 0.5, 0.0, 0.5363], ["N", 0.6667, 0.3333, 0.5363], ["N", 0.8333, 0.6667, 0.5363], ["N", 0.8333, 0.1667, 0.5363], ["Ga", 0.0, 0.5, 0.494], ["Ga", 0.1667, 0.8333, 0.494], ["Ga", 0.0, 0.0, 0.494], ["Ga", 0.1667, 0.3333, 0.494], ["Ga", 0.3333, 0.6667, 0.494], ["Ga", 0.3333, 0.1667, 0.494], ["Ga", 0.5, 0.5, 0.494], ["Ga", 0.6667, 0.8333, 0.494], ["Ga", 0.5, 0.0, 0.494], ["Ga", 0.6667, 0.3333, 0.494], ["Ga", 0.8333, 0.6667, 0.494], ["Ga", 0.8333, 0.1667, 0.494], ["N", 0.1667, 0.6667, 0.4801], ["N", 0.3333, 1.0, 0.4801], ["N", 0.1667, 0.1667, 0.4801], ["N", 0.3333, 0.5, 0.4801], ["N", 0.5, 0.8333, 0.4801], ["N", 0.5, 0.3333, 0.4801], ["N", 0.6667, 0.6667, 0.4801], ["N", 0.8333, 1.0, 0.4801], ["N", 0.6667, 0.1667, 0.4801], ["N", 0.8333, 0.5, 0.4801], ["N", 0.0, 0.8333, 0.4801], ["N", 1.0, 0.3333, 0.4801], ["Ga", 0.1667, 0.6667, 0.4379], ["Ga", 0.3333, 1.0, 0.4379], ["Ga", 0.1667, 0.1667, 0.4379], ["Ga", 0.3333, 0.5, 0.4379], ["Ga", 0.5, 0.8333, 0.4379], ["Ga", 0.5, 0.3333, 0.4379], ["Ga", 0.6667, 0.6667, 0.4379], ["Ga", 0.8333, 1.0, 0.4379], ["Ga", 0.6667, 0.1667, 0.4379], ["Ga", 0.8333, 0.5, 0.4379], ["Ga", 0.0, 0.8333, 0.4379], ["Ga", 1.0, 0.3333, 0.4379], ["N", 0.0, 0.5, 0.424], ["N", 0.1667, 0.8333, 0.424], ["N", 0.0, 0.0, 0.424], ["N", 0.1667, 0.3333, 0.424], ["N", 0.3333, 0.6667, 0.424], ["N", 0.3333, 0.1667, 0.424], ["N", 0.5, 0.5, 0.424], ["N", 0.6667, 0.8333, 0.424], ["N", 0.5, 0.0, 0.424], ["N", 0.6667, 0.3333, 0.424], ["N", 0.8333, 0.6667, 0.424], ["N", 0.8333, 0.1667, 0.424], ["Ga", 0.0, 0.5, 0.3817], ["Ga", 0.1667, 0.8333, 0.3817], ["Ga", 0.0, 0.0, 0.3817], ["Ga", 0.1667, 0.3333, 0.3817], ["Ga", 0.3333, 0.6667, 0.3817], ["Ga", 0.3333, 0.1667, 0.3817], ["Ga", 0.5, 0.5, 0.3817], ["Ga", 0.6667, 0.8333, 0.3817], ["Ga", 0.5, 0.0, 0.3817], ["Ga", 0.6667, 0.3333, 0.3817], ["Ga", 0.8333, 0.6667, 0.3817], ["Ga", 0.8333, 0.1667, 0.3817], ["N", 0.1667, 0.6667, 0.3679], ["N", 0.3333, 1.0, 0.3679], ["N", 0.1667, 0.1667, 0.3679], ["N", 0.3333, 0.5, 0.3679], ["N", 0.5, 0.8333, 0.3679], ["N", 0.5, 0.3333, 0.3679], ["N", 0.6667, 0.6667, 0.3679], ["N", 0.8333, 1.0, 0.3679], ["N", 0.6667, 0.1667, 0.3679], ["N", 0.8333, 0.5, 0.3679], ["N", 0.0, 0.8333, 0.3679], ["N", 1.0, 0.3333, 0.3679], ["H", 0.3333, 1.0, 0.3459], ["H", 0.1667, 0.1667, 0.3459], ["H", 0.3333, 0.5, 0.3459], ["H", 0.5, 0.8333, 0.3459], ["H", 0.6667, 0.6667, 0.3459], ["H", 0.6667, 0.1667, 0.3459], ["H", 0.8333, 0.5, 0.3459], ["H", 0.0, 0.8333, 0.3459], ["H", 1.0, 0.3333, 0.3459], ["Ga", 0.0035, 0.5033, 0.9985], ["Ga", 0.1673, 0.8367, 0.0011], ["Ga", 0.9958, 0.9965, 0.0009], ["Ga", 0.1704, 0.3329, 0.0015], ["Ga", 0.3352, 0.6665, 0.0004], ["Ga", 0.3306, 0.1643, 0.0001], ["Ga", 0.5061, 0.5028, 0.0], ["Ga", 0.6716, 0.833, 0.9995], ["Ga", 0.498, 0.9963, 0.0009], ["Ga", 0.6597, 0.3238, 0.9966], ["Ga", 0.833, 0.6636, 0.0027], ["Ga", 0.8372, 0.1656, 0.0001], ["N", 0.1683, 0.6692, 0.0139], ["N", 0.3331, 0.0003, 0.0147], ["N", 0.1643, 0.1639, 0.0145], ["N", 0.3386, 0.5012, 0.0141], ["N", 0.5033, 0.8318, 0.0134], ["N", 0.4988, 0.331, 0.013], ["N", 0.6685, 0.6676, 0.0149], ["N", 0.8331, 0.9992, 0.015], ["N", 0.6679, 0.1647, 0.0128], ["N", 0.8295, 0.4905, 0.0125], ["N", 0.9993, 0.8321, 0.0152], ["N", 0.0034, 0.3372, 0.0129], ["Ga", 0.1667, 0.6669, 0.056], ["Ga", 0.3332, 0.0002, 0.0564], ["Ga", 0.1664, 0.166, 0.0563], ["Ga", 0.3347, 0.5005, 0.0561], ["Ga", 0.5009, 0.8331, 0.0558], ["Ga", 0.5003, 0.3331, 0.0554], ["Ga", 0.6666, 0.6672, 0.0565], ["Ga", 0.8332, 0.9996, 0.0564], ["Ga", 0.6671, 0.1671, 0.0554], ["Ga", 0.8325, 0.4974, 0.0553], ["Ga", 0.0002, 0.8337, 0.0567], ["Ga", 0.0004, 0.3341, 0.0556], ["N", 0.0, 0.5, 0.0699], ["N", 0.1667, 0.8333, 0.0699], ["N", 0.0, 0.0, 0.0699], ["N", 0.1667, 0.3333, 0.0699], ["N", 0.3333, 0.6667, 0.0699], ["N", 0.3333, 0.1667, 0.0699], ["N", 0.5, 0.5, 0.0699], ["N", 0.6667, 0.8333, 0.0699], ["N", 0.5, 0.0, 0.0699], ["N", 0.6667, 0.3333, 0.0699], ["N", 0.8333, 0.6667, 0.0699], ["N", 0.8333, 0.1667, 0.0699], ["Ga", 0.0, 0.5, 0.1122], ["Ga", 0.1667, 0.8333, 0.1122], ["Ga", 0.0, 0.0, 0.1122], ["Ga", 0.1667, 0.3333, 0.1122], ["Ga", 0.3333, 0.6667, 0.1122], ["Ga", 0.3333, 0.1667, 0.1122], ["Ga", 0.5, 0.5, 0.1122], ["Ga", 0.6667, 0.8333, 0.1122], ["Ga", 0.5, 0.0, 0.1122], ["Ga", 0.6667, 0.3333, 0.1122], ["Ga", 0.8333, 0.6667, 0.1122], ["Ga", 0.8333, 0.1667, 0.1122], ["N", 0.1667, 0.6667, 0.1261], ["N", 0.3333, 1.0, 0.1261], ["N", 0.1667, 0.1667, 0.1261], ["N", 0.3333, 0.5, 0.1261], ["N", 0.5, 0.8333, 0.1261], ["N", 0.5, 0.3333, 0.1261], ["N", 0.6667, 0.6667, 0.1261], ["N", 0.8333, 1.0, 0.1261], ["N", 0.6667, 0.1667, 0.1261], ["N", 0.8333, 0.5, 0.1261], ["N", 0.0, 0.8333, 0.1261], ["N", 1.0, 0.3333, 0.1261], ["Ga", 0.1667, 0.6667, 0.1683], ["Ga", 0.3333, 1.0, 0.1683], ["Ga", 0.1667, 0.1667, 0.1683], ["Ga", 0.3333, 0.5, 0.1683], ["Ga", 0.5, 0.8333, 0.1683], ["Ga", 0.5, 0.3333, 0.1683], ["Ga", 0.6667, 0.6667, 0.1683], ["Ga", 0.8333, 1.0, 0.1683], ["Ga", 0.6667, 0.1667, 0.1683], ["Ga", 0.8333, 0.5, 0.1683], ["Ga", 0.0, 0.8333, 0.1683], ["Ga", 1.0, 0.3333, 0.1683], ["N", 0.0, 0.5, 0.1822], ["N", 0.1667, 0.8333, 0.1822], ["N", 0.0, 0.0, 0.1822], ["N", 0.1667, 0.3333, 0.1822], ["N", 0.3333, 0.6667, 0.1822], ["N", 0.3333, 0.1667, 0.1822], ["N", 0.5, 0.5, 0.1822], ["N", 0.6667, 0.8333, 0.1822], ["N", 0.5, 0.0, 0.1822], ["N", 0.6667, 0.3333, 0.1822], ["N", 0.8333, 0.6667, 0.1822], ["N", 0.8333, 0.1667, 0.1822], ["Ga", 0.0, 0.5, 0.2245], ["Ga", 0.1667, 0.8333, 0.2245], ["Ga", 0.0, 0.0, 0.2245], ["Ga", 0.1667, 0.3333, 0.2245], ["Ga", 0.3333, 0.6667, 0.2245], ["Ga", 0.3333, 0.1667, 0.2245], ["Ga", 0.5, 0.5, 0.2245], ["Ga", 0.6667, 0.8333, 0.2245], ["Ga", 0.5, 0.0, 0.2245], ["Ga", 0.6667, 0.3333, 0.2245], ["Ga", 0.8333, 0.6667, 0.2245], ["Ga", 0.8333, 0.1667, 0.2245], ["N", 0.1667, 0.6667, 0.2383], ["N", 0.3333, 1.0, 0.2383], ["N", 0.1667, 0.1667, 0.2383], ["N", 0.3333, 0.5, 0.2383], ["N", 0.5, 0.8333, 0.2383], ["N", 0.5, 0.3333, 0.2383], ["N", 0.6667, 0.6667, 0.2383], ["N", 0.8333, 1.0, 0.2383], ["N", 0.6667, 0.1667, 0.2383], ["N", 0.8333, 0.5, 0.2383], ["N", 0.0, 0.8333, 0.2383], ["N", 1.0, 0.3333, 0.2383], ["H", 0.3333, 1.0, 0.2603], ["H", 0.1667, 0.1667, 0.2603], ["H", 0.3333, 0.5, 0.2603], ["H", 0.5, 0.8333, 0.2603], ["H", 0.6667, 0.6667, 0.2603], ["H", 0.6667, 0.1667, 0.2603], ["H", 0.8333, 0.5, 0.2603], ["H", 0.0, 0.8333, 0.2603], ["H", 1.0, 0.3333, 0.2603], ["O", 0.3384, 0.4234, 0.6992], ["Ti", 0.721, 0.0806, 0.6748], ["O", 0.5494, 0.9068, 0.7927], ["O", 0.4092, 0.7869, 0.8533], ["O", 0.2775, 0.8684, 0.8044], ["O", 0.8343, 0.4451, 0.7815], ["O", 0.8826, 0.0189, 0.9043], ["O", 0.8855, 0.7002, 0.6425], ["O", 0.4757, 0.0149, 0.6468], ["O", 0.9253, 0.455, 0.647], ["O", 0.6794, 0.8807, 0.8603], ["O", 0.3571, 0.6792, 0.9015], ["O", 0.3359, 0.6279, 0.8012], ["Ti", 0.5261, 0.0819, 0.9311], ["O", 0.8484, 0.6612, 0.9632], ["Ti", 0.3935, 0.8049, 0.8136], ["O", 0.3884, 0.8501, 0.7432], ["O", 0.4408, 0.6838, 0.6949], ["Ti", 0.1902, 0.0779, 0.721], ["O", 0.5388, 0.5901, 0.8581], ["O", 0.5649, 0.5188, 0.9614], ["Ti", 0.0622, 0.1463, 0.8059], ["O", 0.3941, 0.0526, 0.8494], ["O", 0.1415, 0.1812, 0.9207], ["Ti", 0.3281, 0.301, 0.6684], ["Ti", 0.2904, 0.7911, 0.8829], ["Ti", 0.2372, 0.8242, 0.7232], ["O", 0.1039, 0.6483, 0.7244], ["O", 0.4486, 0.4386, 0.6458], ["O", 0.8584, 0.1498, 0.9615], ["O", 0.165, 0.8746, 0.6439], ["Ti", 0.5208, 0.362, 0.9346], ["Ti", 0.0116, 0.6927, 0.9425], ["O", 0.7366, 0.2581, 0.6774], ["P", 0.4427, 0.3008, 0.7647], ["O", 0.6611, 0.0483, 0.9211], ["O", 0.9033, 0.7207, 0.9136], ["Ti", 0.7243, 0.3156, 0.755], ["O", 0.9325, 0.8602, 0.8593], ["Ti", 0.5726, 0.9412, 0.7541], ["O", 0.2819, 0.1905, 0.8598], ["Ti", 0.0133, 0.5249, 0.7553], ["O", 0.5938, 0.9732, 0.6991], ["Ti", 0.859, 0.649, 0.785], ["O", 0.7138, 0.9034, 0.7444], ["O", 0.3079, 0.2223, 0.7462], ["O", 0.3245, 0.6553, 0.9611], ["Ti", 0.5358, 0.7269, 0.8771], ["O", 0.7046, 0.8343, 0.9599], ["Ti", 0.9955, 0.8435, 0.6643], ["O", 0.4522, 0.2045, 0.7873], ["Ti", 0.1483, 0.0327, 0.9409], ["O", 0.6777, 0.1303, 0.7537], ["O", 0.992, 0.9879, 0.961], ["Ti", 0.9701, 0.7366, 0.8751], ["O", 0.3724, 0.3945, 0.9213], ["O", 0.3702, 0.1679, 0.6924], ["O", 0.5731, 0.3468, 0.7449], ["O", 0.1236, 0.4568, 0.7633], ["P", 0.4333, 0.5651, 0.7131], ["O", 0.2009, 0.9416, 0.7488], ["O", 0.9606, 0.1109, 0.8385], ["O", 0.3113, 0.1532, 0.642], ["Ti", 0.7619, 0.6235, 0.7105], ["Ti", 0.2179, 0.5933, 0.9307], ["O", 0.9466, 0.1301, 0.7754], ["Ti", 0.6525, 0.5212, 0.8444], ["O", 0.3912, 0.9545, 0.9018], ["O", 0.6084, 0.2772, 0.957], ["O", 0.6417, 0.9039, 0.648], ["O", 0.8688, 0.3872, 0.7316], ["O", 0.2105, 0.3492, 0.963], ["Ti", 0.789, 0.0041, 0.9377], ["O", 0.7098, 0.5911, 0.8089], ["O", 0.1862, 0.0692, 0.8053], ["Ti", 0.3249, 0.0187, 0.6672], ["O", 0.1355, 0.6871, 0.9126], ["Ti", 0.7105, 0.6589, 0.9345], ["O", 0.1628, 0.302, 0.646], ["O", 0.3863, 0.5736, 0.7431], ["O", 0.3526, 0.7044, 0.6429], ["O", 0.5825, 0.5862, 0.712], ["Ti", 0.0109, 0.1547, 0.6653], ["P", 0.7851, 0.4011, 0.6633], ["O", 0.8686, 0.7888, 0.6944], ["O", 0.0481, 0.6819, 0.7795], ["O", 0.189, 0.3261, 0.8037], ["Ti", 0.8802, 0.0573, 0.7402], ["O", 0.5416, 0.3395, 0.8383], ["Ti", 0.3221, 0.0866, 0.884], ["O", 0.7917, 0.5011, 0.6871], ["O", 0.4617, 0.9805, 0.9622], ["O", 0.8282, 0.5783, 0.8606], ["O", 0.6557, 0.4948, 0.9139], ["O", 0.6406, 0.7322, 0.9091], ["Ti", 0.3781, 0.1775, 0.8283], ["O", 0.1427, 0.7715, 0.8611], ["O", 0.9851, 0.9922, 0.6455], ["O", 0.1519, 0.9249, 0.695], ["Ti", 0.8659, 0.9775, 0.8661], ["O", 0.814, 0.6388, 0.7469], ["O", 0.1438, 0.1685, 0.6908], ["Ti", 0.1426, 0.8923, 0.7872], ["O", 0.8797, 0.1148, 0.6974], ["O", 0.1605, 0.9682, 0.9046], ["P", 0.2198, 0.3318, 0.9304], ["O", 0.8705, 0.1636, 0.6434], ["O", 0.1405, 0.8503, 0.9608], ["Ti", 0.4599, 0.8219, 0.6699], ["O", 0.1559, 0.4137, 0.9163], ["O", 0.4367, 0.4229, 0.7783], ["O", 0.0131, 0.0149, 0.7335], ["O", 0.3094, 0.1504, 0.9602], ["O", 0.4653, 0.2048, 0.9092], ["O", 0.9557, 0.8356, 0.7932], ["Ti", 0.2883, 0.4792, 0.7795], ["O", 0.0325, 0.548, 0.9586], ["O", 0.6684, 0.3798, 0.6422], ["O", 0.3313, 0.8649, 0.6876]]}, "structure_after_r2scan": {"lattice_angstrom": [[9.567, 5.524, 0.0], [-9.567, 5.524, 0.0], [0.0, 0.0, 46.285]], "sites_fractional": [["Ga", 0.9904, 0.4965, 0.6075], ["Ga", 0.1667, 0.8362, 0.6053], ["Ga", 0.999, 0.9991, 0.6044], ["Ga", 0.1688, 0.3343, 0.6064], ["Ga", 0.333, 0.669, 0.6053], ["Ga", 0.3314, 0.1651, 0.6032], ["Ga", 0.4962, 0.4956, 0.608], ["Ga", 0.6632, 0.843, 0.6093], ["Ga", 0.4982, 0.0017, 0.6069], ["Ga", 0.6649, 0.336, 0.6041], ["Ga", 0.8351, 0.6698, 0.6052], ["Ga", 0.839, 0.1678, 0.6052], ["N", 0.1601, 0.6636, 0.5938], ["N", 0.3341, 0.9995, 0.591], ["N", 0.1639, 0.1669, 0.5914], ["N", 0.3332, 0.501, 0.5928], ["N", 0.4998, 0.8374, 0.5918], ["N", 0.4987, 0.3335, 0.5912], ["N", 0.6633, 0.6702, 0.5957], ["N", 0.8316, 0.9977, 0.592], ["N", 0.6696, 0.1683, 0.5934], ["N", 0.8319, 0.5027, 0.5912], ["N", 0.0011, 0.8361, 0.5908], ["N", 0.0034, 0.3378, 0.5928], ["Ga", 0.1653, 0.6658, 0.5508], ["Ga", 0.3338, 0.9996, 0.5495], ["Ga", 0.166, 0.1668, 0.5496], ["Ga", 0.3335, 0.4999, 0.5505], ["Ga", 0.5008, 0.8344, 0.5503], ["Ga", 0.5, 0.334, 0.5496], ["Ga", 0.6656, 0.6676, 0.5516], ["Ga", 0.8324, 0.9987, 0.5501], ["Ga", 0.6666, 0.1662, 0.5505], ["Ga", 0.8339, 0.5008, 0.5497], ["Ga", 0.0005, 0.8339, 0.5494], ["Ga", 0.0011, 0.3346, 0.5504], ["N", 0.0, 0.5, 0.5363], ["N", 0.1667, 0.8333, 0.5363], ["N", 0.0, 0.0, 0.5363], ["N", 0.1667, 0.3333, 0.5363], ["N", 0.3333, 0.6667, 0.5363], ["N", 0.3333, 0.1667, 0.5363], ["N", 0.5, 0.5, 0.5363], ["N", 0.6667, 0.8333, 0.5363], ["N", 0.5, 0.0, 0.5363], ["N", 0.6667, 0.3333, 0.5363], ["N", 0.8333, 0.6667, 0.5363], ["N", 0.8333, 0.1667, 0.5363], ["Ga", 0.0, 0.5, 0.494], ["Ga", 0.1667, 0.8333, 0.494], ["Ga", 0.0, 0.0, 0.494], ["Ga", 0.1667, 0.3333, 0.494], ["Ga", 0.3333, 0.6667, 0.494], ["Ga", 0.3333, 0.1667, 0.494], ["Ga", 0.5, 0.5, 0.494], ["Ga", 0.6667, 0.8333, 0.494], ["Ga", 0.5, 0.0, 0.494], ["Ga", 0.6667, 0.3333, 0.494], ["Ga", 0.8333, 0.6667, 0.494], ["Ga", 0.8333, 0.1667, 0.494], ["N", 0.1667, 0.6667, 0.4801], ["N", 0.3333, 1.0, 0.4801], ["N", 0.1667, 0.1667, 0.4801], ["N", 0.3333, 0.5, 0.4801], ["N", 0.5, 0.8333, 0.4801], ["N", 0.5, 0.3333, 0.4801], ["N", 0.6667, 0.6667, 0.4801], ["N", 0.8333, 1.0, 0.4801], ["N", 0.6667, 0.1667, 0.4801], ["N", 0.8333, 0.5, 0.4801], ["N", 0.0, 0.8333, 0.4801], ["N", 1.0, 0.3333, 0.4801], ["Ga", 0.1667, 0.6667, 0.4379], ["Ga", 0.3333, 1.0, 0.4379], ["Ga", 0.1667, 0.1667, 0.4379], ["Ga", 0.3333, 0.5, 0.4379], ["Ga", 0.5, 0.8333, 0.4379], ["Ga", 0.5, 0.3333, 0.4379], ["Ga", 0.6667, 0.6667, 0.4379], ["Ga", 0.8333, 1.0, 0.4379], ["Ga", 0.6667, 0.1667, 0.4379], ["Ga", 0.8333, 0.5, 0.4379], ["Ga", 0.0, 0.8333, 0.4379], ["Ga", 1.0, 0.3333, 0.4379], ["N", 0.0, 0.5, 0.424], ["N", 0.1667, 0.8333, 0.424], ["N", 0.0, 0.0, 0.424], ["N", 0.1667, 0.3333, 0.424], ["N", 0.3333, 0.6667, 0.424], ["N", 0.3333, 0.1667, 0.424], ["N", 0.5, 0.5, 0.424], ["N", 0.6667, 0.8333, 0.424], ["N", 0.5, 0.0, 0.424], ["N", 0.6667, 0.3333, 0.424], ["N", 0.8333, 0.6667, 0.424], ["N", 0.8333, 0.1667, 0.424], ["Ga", 0.0, 0.5, 0.3817], ["Ga", 0.1667, 0.8333, 0.3817], ["Ga", 0.0, 0.0, 0.3817], ["Ga", 0.1667, 0.3333, 0.3817], ["Ga", 0.3333, 0.6667, 0.3817], ["Ga", 0.3333, 0.1667, 0.3817], ["Ga", 0.5, 0.5, 0.3817], ["Ga", 0.6667, 0.8333, 0.3817], ["Ga", 0.5, 0.0, 0.3817], ["Ga", 0.6667, 0.3333, 0.3817], ["Ga", 0.8333, 0.6667, 0.3817], ["Ga", 0.8333, 0.1667, 0.3817], ["N", 0.1667, 0.6667, 0.3679], ["N", 0.3333, 1.0, 0.3679], ["N", 0.1667, 0.1667, 0.3679], ["N", 0.3333, 0.5, 0.3679], ["N", 0.5, 0.8333, 0.3679], ["N", 0.5, 0.3333, 0.3679], ["N", 0.6667, 0.6667, 0.3679], ["N", 0.8333, 1.0, 0.3679], ["N", 0.6667, 0.1667, 0.3679], ["N", 0.8333, 0.5, 0.3679], ["N", 0.0, 0.8333, 0.3679], ["N", 1.0, 0.3333, 0.3679], ["H", 0.3333, 1.0, 0.3459], ["H", 0.1667, 0.1667, 0.3459], ["H", 0.3333, 0.5, 0.3459], ["H", 0.5, 0.8333, 0.3459], ["H", 0.6667, 0.6667, 0.3459], ["H", 0.6667, 0.1667, 0.3459], ["H", 0.8333, 0.5, 0.3459], ["H", 0.0, 0.8333, 0.3459], ["H", 1.0, 0.3333, 0.3459], ["Ga", 0.0027, 0.503, 0.9986], ["Ga", 0.1669, 0.8363, 0.0011], ["Ga", 0.9966, 0.997, 0.0012], ["Ga", 0.1706, 0.3329, 0.0017], ["Ga", 0.3345, 0.6663, 0.0002], ["Ga", 0.3296, 0.1636, 0.0003], ["Ga", 0.5061, 0.5027, 0.9999], ["Ga", 0.6719, 0.8332, 0.9994], ["Ga", 0.4976, 0.9964, 0.001], ["Ga", 0.6592, 0.3237, 0.9968], ["Ga", 0.8332, 0.6638, 0.0027], ["Ga", 0.8367, 0.1652, 0.0002], ["N", 0.1681, 0.669, 0.0138], ["N", 0.3329, 0.9998, 0.0147], ["N", 0.1645, 0.1641, 0.0147], ["N", 0.3386, 0.5015, 0.014], ["N", 0.5031, 0.8316, 0.0133], ["N", 0.4983, 0.3309, 0.013], ["N", 0.6687, 0.6677, 0.0148], ["N", 0.8332, 0.9991, 0.0151], ["N", 0.6675, 0.1646, 0.0129], ["N", 0.8291, 0.4906, 0.0126], ["N", 0.9996, 0.8321, 0.0153], ["N", 0.0035, 0.3369, 0.0128], ["Ga", 0.1668, 0.667, 0.0559], ["Ga", 0.3331, 0.0001, 0.0564], ["Ga", 0.1664, 0.166, 0.0564], ["Ga", 0.3348, 0.5006, 0.056], ["Ga", 0.5009, 0.833, 0.0557], ["Ga", 0.5001, 0.3331, 0.0554], ["Ga", 0.6666, 0.6673, 0.0564], ["Ga", 0.8331, 0.9996, 0.0564], ["Ga", 0.667, 0.1671, 0.0554], ["Ga", 0.8323, 0.4974, 0.0553], ["Ga", 0.0002, 0.8337, 0.0567], ["Ga", 0.0004, 0.3342, 0.0556], ["N", 0.0, 0.5, 0.0699], ["N", 0.1667, 0.8333, 0.0699], ["N", 0.0, 0.0, 0.0699], ["N", 0.1667, 0.3333, 0.0699], ["N", 0.3333, 0.6667, 0.0699], ["N", 0.3333, 0.1667, 0.0699], ["N", 0.5, 0.5, 0.0699], ["N", 0.6667, 0.8333, 0.0699], ["N", 0.5, 0.0, 0.0699], ["N", 0.6667, 0.3333, 0.0699], ["N", 0.8333, 0.6667, 0.0699], ["N", 0.8333, 0.1667, 0.0699], ["Ga", 0.0, 0.5, 0.1122], ["Ga", 0.1667, 0.8333, 0.1122], ["Ga", 0.0, 0.0, 0.1122], ["Ga", 0.1667, 0.3333, 0.1122], ["Ga", 0.3333, 0.6667, 0.1122], ["Ga", 0.3333, 0.1667, 0.1122], ["Ga", 0.5, 0.5, 0.1122], ["Ga", 0.6667, 0.8333, 0.1122], ["Ga", 0.5, 0.0, 0.1122], ["Ga", 0.6667, 0.3333, 0.1122], ["Ga", 0.8333, 0.6667, 0.1122], ["Ga", 0.8333, 0.1667, 0.1122], ["N", 0.1667, 0.6667, 0.1261], ["N", 0.3333, 1.0, 0.1261], ["N", 0.1667, 0.1667, 0.1261], ["N", 0.3333, 0.5, 0.1261], ["N", 0.5, 0.8333, 0.1261], ["N", 0.5, 0.3333, 0.1261], ["N", 0.6667, 0.6667, 0.1261], ["N", 0.8333, 1.0, 0.1261], ["N", 0.6667, 0.1667, 0.1261], ["N", 0.8333, 0.5, 0.1261], ["N", 0.0, 0.8333, 0.1261], ["N", 1.0, 0.3333, 0.1261], ["Ga", 0.1667, 0.6667, 0.1683], ["Ga", 0.3333, 1.0, 0.1683], ["Ga", 0.1667, 0.1667, 0.1683], ["Ga", 0.3333, 0.5, 0.1683], ["Ga", 0.5, 0.8333, 0.1683], ["Ga", 0.5, 0.3333, 0.1683], ["Ga", 0.6667, 0.6667, 0.1683], ["Ga", 0.8333, 1.0, 0.1683], ["Ga", 0.6667, 0.1667, 0.1683], ["Ga", 0.8333, 0.5, 0.1683], ["Ga", 0.0, 0.8333, 0.1683], ["Ga", 1.0, 0.3333, 0.1683], ["N", 0.0, 0.5, 0.1822], ["N", 0.1667, 0.8333, 0.1822], ["N", 0.0, 0.0, 0.1822], ["N", 0.1667, 0.3333, 0.1822], ["N", 0.3333, 0.6667, 0.1822], ["N", 0.3333, 0.1667, 0.1822], ["N", 0.5, 0.5, 0.1822], ["N", 0.6667, 0.8333, 0.1822], ["N", 0.5, 0.0, 0.1822], ["N", 0.6667, 0.3333, 0.1822], ["N", 0.8333, 0.6667, 0.1822], ["N", 0.8333, 0.1667, 0.1822], ["Ga", 0.0, 0.5, 0.2245], ["Ga", 0.1667, 0.8333, 0.2245], ["Ga", 0.0, 0.0, 0.2245], ["Ga", 0.1667, 0.3333, 0.2245], ["Ga", 0.3333, 0.6667, 0.2245], ["Ga", 0.3333, 0.1667, 0.2245], ["Ga", 0.5, 0.5, 0.2245], ["Ga", 0.6667, 0.8333, 0.2245], ["Ga", 0.5, 0.0, 0.2245], ["Ga", 0.6667, 0.3333, 0.2245], ["Ga", 0.8333, 0.6667, 0.2245], ["Ga", 0.8333, 0.1667, 0.2245], ["N", 0.1667, 0.6667, 0.2383], ["N", 0.3333, 1.0, 0.2383], ["N", 0.1667, 0.1667, 0.2383], ["N", 0.3333, 0.5, 0.2383], ["N", 0.5, 0.8333, 0.2383], ["N", 0.5, 0.3333, 0.2383], ["N", 0.6667, 0.6667, 0.2383], ["N", 0.8333, 1.0, 0.2383], ["N", 0.6667, 0.1667, 0.2383], ["N", 0.8333, 0.5, 0.2383], ["N", 0.0, 0.8333, 0.2383], ["N", 1.0, 0.3333, 0.2383], ["H", 0.3333, 1.0, 0.2603], ["H", 0.1667, 0.1667, 0.2603], ["H", 0.3333, 0.5, 0.2603], ["H", 0.5, 0.8333, 0.2603], ["H", 0.6667, 0.6667, 0.2603], ["H", 0.6667, 0.1667, 0.2603], ["H", 0.8333, 0.5, 0.2603], ["H", 0.0, 0.8333, 0.2603], ["H", 1.0, 0.3333, 0.2603], ["O", 0.3589, 0.4207, 0.7], ["Ti", 0.7354, 0.0768, 0.6752], ["O", 0.5753, 0.9126, 0.7936], ["O", 0.4177, 0.7906, 0.8528], ["O", 0.2989, 0.8699, 0.8043], ["O", 0.8572, 0.43, 0.7818], ["O", 0.8873, 0.0211, 0.905], ["O", 0.8882, 0.7002, 0.6432], ["O", 0.4829, 0.0075, 0.6468], ["O", 0.9326, 0.451, 0.6469], ["O", 0.6879, 0.892, 0.8605], ["O", 0.3598, 0.6787, 0.9006], ["O", 0.3614, 0.6281, 0.8013], ["Ti", 0.5254, 0.081, 0.931], ["O", 0.8491, 0.6627, 0.9633], ["Ti", 0.4136, 0.8055, 0.813], ["O", 0.4123, 0.8576, 0.7443], ["O", 0.4675, 0.6821, 0.6941], ["Ti", 0.205, 0.0762, 0.7215], ["O", 0.5581, 0.6034, 0.8564], ["O", 0.5666, 0.5193, 0.9614], ["Ti", 0.0823, 0.1502, 0.8078], ["O", 0.3996, 0.0564, 0.8506], ["O", 0.1472, 0.1811, 0.9201], ["Ti", 0.34, 0.2993, 0.6683], ["Ti", 0.2943, 0.7929, 0.8819], ["Ti", 0.259, 0.8259, 0.7243], ["O", 0.1331, 0.6482, 0.7264], ["O", 0.4592, 0.4387, 0.6458], ["O", 0.8541, 0.1473, 0.9616], ["O", 0.1719, 0.8692, 0.6445], ["Ti", 0.5244, 0.3649, 0.9346], ["Ti", 0.0112, 0.6901, 0.9425], ["O", 0.7497, 0.2544, 0.6785], ["P", 0.4637, 0.2978, 0.7648], ["O", 0.6607, 0.0492, 0.9203], ["O", 0.9043, 0.7247, 0.9141], ["Ti", 0.7536, 0.3119, 0.7538], ["O", 0.9333, 0.8626, 0.8595], ["Ti", 0.5966, 0.9397, 0.7551], ["O", 0.2806, 0.1893, 0.8598], ["Ti", 0.0384, 0.5214, 0.7565], ["O", 0.6088, 0.9683, 0.6992], ["Ti", 0.8791, 0.6385, 0.7854], ["O", 0.7361, 0.8996, 0.7456], ["O", 0.328, 0.2181, 0.7466], ["O", 0.3221, 0.6515, 0.9609], ["Ti", 0.546, 0.7335, 0.8763], ["O", 0.7047, 0.8353, 0.9599], ["Ti", 0.0052, 0.8409, 0.6649], ["O", 0.4638, 0.2055, 0.7893], ["Ti", 0.1464, 0.0298, 0.9409], ["O", 0.7202, 0.1283, 0.7528], ["O", 0.9932, 0.9892, 0.9614], ["Ti", 0.9772, 0.7442, 0.876], ["O", 0.3749, 0.3967, 0.9217], ["O", 0.3831, 0.1636, 0.6926], ["O", 0.5934, 0.3324, 0.7458], ["O", 0.143, 0.4473, 0.765], ["P", 0.4526, 0.564, 0.7135], ["O", 0.2127, 0.937, 0.7496], ["O", 0.9787, 0.1222, 0.8399], ["O", 0.3206, 0.1502, 0.6425], ["Ti", 0.7794, 0.6193, 0.7113], ["Ti", 0.2226, 0.5959, 0.9294], ["O", 0.9666, 0.1305, 0.7775], ["Ti", 0.6657, 0.5246, 0.8444], ["O", 0.3907, 0.9525, 0.9021], ["O", 0.6079, 0.2779, 0.9572], ["O", 0.6516, 0.8991, 0.6479], ["O", 0.9, 0.389, 0.731], ["O", 0.2111, 0.3412, 0.9633], ["Ti", 0.786, 0.0037, 0.9374], ["O", 0.7254, 0.5763, 0.8081], ["O", 0.1929, 0.0596, 0.8065], ["Ti", 0.3345, 0.0136, 0.6678], ["O", 0.1363, 0.6875, 0.9121], ["Ti", 0.7138, 0.6616, 0.9345], ["O", 0.1749, 0.3034, 0.6463], ["O", 0.3994, 0.5772, 0.7426], ["O", 0.3585, 0.6979, 0.6437], ["O", 0.6004, 0.5815, 0.7155], ["Ti", 0.0248, 0.1553, 0.6659], ["P", 0.7939, 0.3947, 0.6637], ["O", 0.8867, 0.7874, 0.6965], ["O", 0.0674, 0.6726, 0.7822], ["O", 0.2232, 0.3259, 0.8048], ["Ti", 0.8951, 0.0623, 0.7421], ["O", 0.5477, 0.3425, 0.8413], ["Ti", 0.3204, 0.0863, 0.8844], ["O", 0.8045, 0.497, 0.6873], ["O", 0.4654, 0.9803, 0.9622], ["O", 0.8376, 0.5821, 0.862], ["O", 0.6593, 0.4974, 0.9139], ["O", 0.6434, 0.7361, 0.909], ["Ti", 0.3858, 0.182, 0.8294], ["O", 0.1479, 0.7777, 0.8607], ["O", 0.9963, 0.9908, 0.6461], ["O", 0.1664, 0.9226, 0.6958], ["Ti", 0.8747, 0.9862, 0.8666], ["O", 0.8418, 0.6202, 0.7464], ["O", 0.1583, 0.167, 0.6906], ["Ti", 0.1573, 0.8882, 0.788], ["O", 0.8935, 0.1119, 0.6976], ["O", 0.1577, 0.9635, 0.9042], ["P", 0.222, 0.3307, 0.9307], ["O", 0.8822, 0.1604, 0.6435], ["O", 0.1395, 0.8476, 0.9609], ["Ti", 0.4728, 0.8178, 0.6696], ["O", 0.1558, 0.4118, 0.9172], ["O", 0.4641, 0.4281, 0.7757], ["O", 0.0315, 0.0238, 0.7343], ["O", 0.3064, 0.1437, 0.9606], ["O", 0.4633, 0.2039, 0.9098], ["O", 0.9675, 0.8239, 0.7926], ["Ti", 0.3133, 0.4783, 0.7796], ["O", 0.0275, 0.5455, 0.9588], ["O", 0.674, 0.3698, 0.6433], ["O", 0.347, 0.8633, 0.6882]]}, "definitions": "The barrier for holes is the channel's valence edge less the insulator's, and that for electrons is the insulator's conduction edge less the channel's. By our own rule, the glass's valence edge passes over one filled level for every 20 anions, which in oxides usually puts it 0.2 to 0.7 eV under the highest, and with nitrogen can put it further. Its conduction edge passes over up to as many empty levels that are spread over fewer than ten atoms.", "run_times": ["r²SCAN and HSE06 on the channel's crystal (4 atoms): 11 s on 16 vCPUs (Intel Xeon).", "melt, quench and vibrations of the glass with PET-MAD, 6 runs (107 atoms): 1,741 to 2,108 s each on 4 vCPUs (AMD EPYC).", "r²SCAN relaxation of the glass in the DFT code, 6 runs (107 atoms): 352 to 681 s each on 16 vCPUs (AMD EPYC, Intel Xeon).", "levels of the glass in the DFT code, once with HSE06 and twice with dielectric-dependent PBE0, 6 runs (107 atoms): 315 to 547 s each on 16 vCPUs (AMD EPYC, Intel Xeon).", "melt and quench of the insulator on the channel with PET-MAD, 10 runs (287 atoms): 786 to 1,757 s each on 16 vCPUs (AMD EPYC, Intel Xeon).", "r²SCAN relaxation of the stack in the DFT code, 10 runs (377 atoms): 444 to 1,062 s each on 16 vCPUs (AMD EPYC, Intel Xeon)."]}